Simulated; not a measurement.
{"formula": "SrRh2GeSi", "space_group": "P4/nmm", "property": "Bader charges", "method": {"name": "r²SCAN, with Bader's analysis of the density", "program": "our DFT code", "known_error": "In our tests on over 100 crystals, our DFT code's and VASP's mean charges of an element differed by 0.01 e in the median, and by about 0.3 e at most, in perchlorates, where our DFT code's match a calculation with all the electrons."}, "notes": ["Sites are numbered by element in the order of the structure's list, and are given only where an element's atoms differ by 0.05 e or more.", "A Bader charge is not an oxidation state: in a salt it's usually smaller, and in an alloy it also counts how the atoms share the space.", "Our own script averages the atoms' charges, and gives any maximum of the density on a bond between two like atoms of a non-metal or metalloid to those atoms.", "Electrons between the atoms, as in an electride, count as an atom's unless the density has a maximum there."], "values": {"mean_charges_e": {"Sr": 1.39, "Rh": -0.94, "Ge": 0.08, "Si": 0.4}, "charges_of_unlike_sites_e": {"Rh1": -0.91, "Rh2": -0.96}, "mean_basin_volumes_Å3": {"Sr": 16.7, "Rh": 20.9, "Ge": 16.9, "Si": 14.8}}, "structure": {"origin_choice": 2, "cell": {"a": 4.257, "c": 9.966}, "sites": [["Sr", "2c", 0.25, 0.25, 0.2504], ["Rh", "2a", 0.75, 0.25, 0], ["Rh", "2c", 0.25, 0.25, 0.6343], ["Ge", "2b", 0.75, 0.25, 0.5], ["Si", "2c", 0.25, 0.25, 0.8809]], "relaxed_in": "r²SCAN", "starting_structure": "a calculated one from the Open Quantum Materials Database"}, "ground_state": {"method": "r²SCAN", "program": "our DFT code", "energy_above_hull_meV_per_atom": 92, "magnetic_order": "none"}, "notes_on_the_results": {"notes": ["The remaining notes are on the crystal's structure and ground state.", "The crystal lies 92 meV per atom above another structure of this formula, one from OQMD in space group I4mm."]}, "run_times": {"this_property": ["Our DFT code, r²SCAN single point with Bader charges (10 atoms, 486 k-points): 34 s on 4 vCPUs (Intel Xeon)."]}}